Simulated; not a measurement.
{"formula": "WSi2", "space_group": "P6_222", "property": "doping limits", "method": {"name": "r²SCAN supercells of the charged native defects, at one k-point, corrected for their size, and set against HSE06's band edges", "program": "VASP 6.6.1, with our DFT code for the band edges and the permittivity, and pydefect 0.10.1 for the correction", "known_error": "Where two crystals' limits differed by 0.75 eV or more, the one with the lower value had reached the higher measured carrier density in 26 of 26 p-type pairs, mostly against three oxides, and 36 of 47 n-type ones, and in wide gaps the limits can be too hopeful by 0.7 eV or more."}, "notes": ["The limits are from vacancies of W and Si; interstitial W and Si; the antisites W on Si and Si on W. Net charges are in brackets, with any spin. The elements' usual charges are no guide here, so each is taken with its electrons paired at growing charges of both signs, up to one that is too great for it, and beyond 4 only as far as its ions' full charges lead. Unpaired electrons are tried where one of those states has a level for them. A listed state needn't be the defect's stable one anywhere in the gap, and at a high charge may include carriers that the host traps beside it. A defect that rebuilds its bonds in a way that wasn't calculated may cost less, which would make a limit too hopeful. The supercell has 72 atoms, and its images lie 10.3 Å apart. There, at one mean-value k-point, away from Γ, VASP relaxed 90 defect structures with PBEsol, and then, with r²SCAN, each defect's best at each charge that it held. A relaxation stops, often at its first step in the second functional, once it is predicted to gain under 4 meV more in the first or 8 meV in the second, and that gain is counted. One that runs out of steps may have up to 50 meV left. The size correction (after Kumagai and Oba) uses a static permittivity of 48 to 52 by axis.", "A limit is the Fermi level at which the first of these native defects costs nothing, and says nothing of whether a dopant dissolves or is shallow.", "The remaining notes are on the crystal's structure and ground state.", "A real form can lie above another if it is made at high pressure or temperature. DFT can also misrank two forms, as r²SCAN puts rutile above anatase, and hcp Co above bcc.", "In an intermetallic compound, boride, carbide or silicide of a transition metal, the gap in r²SCAN can be too wide as well as too narrow."], "structure": {"cell": {"a": 4.58, "c": 6.609}, "sites": [["W", "3c", 0.5, 0, 0], ["Si", "6i", 0.1636, 0.3272, 0]], "relaxed_in": "r²SCAN", "starting_structure": "a calculated one from the Materials Project"}, "values": {"host_band_gap_eV": 0.44, "p_type_limit_above_valence_band_eV": -2.07, "n_type_limit_below_conduction_band_eV": 0.39, "growth_for_these_limits": "the best for each doping", "are_only_lower_bounds": true}, "ground_state": {"method": "r²SCAN", "program": "our DFT code", "energy_above_hull_meV_per_atom": 72, "magnetic_order": "none"}, "notes_on_the_results": {"notes": ["Aligned by the mean electrostatic potential, HSE06's valence-band top lies 0.16 eV below r²SCAN's, and its conduction-band bottom 0.13 eV above r²SCAN's, whose gap is 0.15 eV with the supercell's settings. These values leave out spin–orbit coupling, which narrows the ground state's gap by 0.02 eV. The chemical potentials are bounded by the crystal's competing phases, calculated in our DFT code with r²SCAN at 0 K. Any lower form of its own formula is ignored.", "p-type limit: −2.07 eV, counted from the valence-band top into the gap, and so inside the band. Only with the Fermi level there would interstitial Si (4+) and W on Si (2+) cost nothing. This is in the growth that favours p-type doping most, with chemical potentials, counted from the elements at 0 K, of −0.55 eV for W and −0.08 eV for Si.", "In that growth, with the Fermi level at the valence-band top, the formation energies, in the order in which the donors would pin it, are 8.29 eV for interstitial Si (4+), 4.15 eV for W on Si (2+), 8.03 eV for interstitial Si (3+, spin 1/2), 3.61 eV for W on Si (+, spin 1/2), 7.84 eV for interstitial Si (2+), 9.90 eV for interstitial W (2+) and 10.10 eV for interstitial W (+, spin 1/2). Where a defect costs more at a greater charge, by these energies it never takes that charge with the Fermi level in the gap. Interstitial Si (4+) has 4 Si at 2.17 Å and 4 W at 2.55 Å.", "n-type limit: 0.39 eV, counted from the conduction-band bottom into the gap. With the Fermi level there, the Si vacancy (4−) costs nothing. This is in the growth that favours n-type doping most, with chemical potentials, counted from the elements at 0 K, of −0.72 eV for W and 0.00 eV for Si, in equilibrium with elemental Si.", "In that growth, with the Fermi level at the conduction-band bottom, the formation energies, in the order in which the acceptors would pin it, are −1.56 eV for the Si vacancy (4−), 0.36 eV for the W vacancy (4−), 0.40 eV for the W vacancy (3−, spin 1/2), 0.51 eV for the W vacancy (2−), 3.23 eV for W on Si (5−, spin 1/2), 2.97 eV for W on Si (4−), 3.01 eV for W on Si (3−, spin 1/2), 6.26 eV for the W vacancy (6−), 3.11 eV for Si on W (2−), 3.15 eV for W on Si (2−), 8.16 eV for interstitial Si (4−), 10.21 eV for interstitial W (4−), 8.52 eV for interstitial Si (3−, spin 1/2), 10.13 eV for interstitial W (3−, spin 1/2), 3.60 eV for W on Si (−, spin 1/2), 8.20 eV for interstitial Si (2−), 10.10 eV for interstitial W (2−) and 10.29 eV for interstitial W (−, spin 1/2). Where a defect costs more at a greater charge, by these energies it never takes that charge with the Fermi level in the gap. Around the Si vacancy (4−), its 5 nearest Si (at first 2.56 to 2.67 Å away) move about 0.2 Å inwards, and its 5 nearest W (at first 2.58 to 2.67 Å away) move about 0.05 Å outwards.", "The W vacancy (2+), the W vacancy (+), the Si vacancy (2+), the Si vacancy (+), interstitial W (4+), interstitial W (3+), W on Si (4+), W on Si (3+), Si on W (2+), Si on W (+) and the Si vacancy (2−) are left out, since each doesn't hold that charge here, and takes electrons from the valence band or from distant atoms. Si on W (4−) and Si on W (3−) are left out, since each doesn't hold that charge here, and gives electrons to the conduction band or to distant atoms. The W vacancy (5−) is left out, since it gave no energy, so a limit may in truth lie deeper in the gap. Whether a defect holds a charge was tested only in PBEsol or r²SCAN, so a state that is left out might be held with the Fermi level between r²SCAN's band edge and HSE06's. The p-type limit lies beyond r²SCAN's own band edge, so such a state could pin the Fermi level sooner. A hole or an electron in a wide orbital that is made of a band's own states is taken to move with that band's edge from r²SCAN to HSE06. The formation energies above include that change, which is 0.32 eV for interstitial Si (4+), 0.16 eV for interstitial Si (3+, spin 1/2), 0.65 eV for W on Si (2+), 0.16 eV for W on Si (+, spin 1/2), 0.13 eV for interstitial Si (3−, spin 1/2), 0.16 eV for W on Si (−, spin 1/2) and 0.13 eV for W on Si (5−, spin 1/2). Far inside a band, a charge state that wasn't calculated can form first. So may one that the defect doesn't hold at the band's edge. Such a limit can therefore be too hopeful, by up to about 1 eV.", "The remaining notes are on the crystal's structure and ground state.", "The crystal lies 72 meV per atom above another structure of this formula, a measured one (COD 1532195) in space group I4/mmm."]}, "run_times": {"this_property": ["Our DFT code, r²SCAN single point (9 atoms, 100 k-points): 5 s on 4 vCPUs (AMD EPYC).", "Our DFT code, HSE06 single point with band energies (9 atoms, 144 k-points, bands at 3 k-points): 39 s on 16 vCPUs (AMD EPYC).", "Our DFT code, r²SCAN single point with band energies (9 atoms, 245 k-points, bands at 4 k-points): 7 s on 4 vCPUs (AMD EPYC).", "Our DFT code, r²SCAN DFPT Γ-point phonons, permittivity and Born charges with their ground state (9 atoms, 245 k-points, 700-point k-mesh for the density and further k-points of its own for the field's response): 25 s on 16 vCPUs (AMD EPYC).", "pydefect, finite-size charge corrections, 121 runs: 2 to 6 s each on 4 vCPUs, summing to 4.6 min.", "Its runs, timed or not, include those on the perfect crystal, and any on an element, but not those behind its hull of competing phases."]}}